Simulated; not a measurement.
{"formula": "Y2Ir3Al5", "space_group": "Cmc2_1", "property": "electric field gradients and quadrupole couplings", "method": {"name": "r²SCAN", "program": "dft", "known_error": "These runs use's own PAW data, which differ from the ground state's."}, "notes": ["The gradients are for atoms at rest. Vzz is the tensor's principal value of largest size. A coupling is the size of eQVzz/h, for the isotope's tabulated quadrupole moment Q (Stone, IAEA, INDC(NDS)-0833, 2021). A site's number counts its element's sites in the structure's order.", "Spin–orbit coupling is left out, which can move the gradients at and beside Ir. In our tests it moved some heavy elements' by next to nothing, and Bi's in Bi₂Se₃ by over half."], "values": {"sites": {"Y1": {"Vzz_1e21_V_per_m2": 3.77, "asymmetry": 0.71}, "Y2": {"Vzz_1e21_V_per_m2": 8.32, "asymmetry": 0.2}, "Ir1": {"Vzz_1e21_V_per_m2": 26.2, "asymmetry": 0.25, "Vzz_axis": "towards a neighbouring Y", "isotope": "191Ir", "quadrupole_coupling_size_MHz": 518, "highest_NQR_line_MHz": 262}, "Ir2": {"Vzz_1e21_V_per_m2": -13.7, "asymmetry": 0.45, "Vzz_axis": "along a", "isotope": "191Ir", "quadrupole_coupling_size_MHz": 270, "highest_NQR_line_MHz": 140}, "Ir3": {"Vzz_1e21_V_per_m2": 16.1, "asymmetry": 0.7, "Vzz_axis": "towards a neighbouring Al", "isotope": "191Ir", "quadrupole_coupling_size_MHz": 318, "highest_NQR_line_MHz": 172}, "Al1": {"Vzz_1e21_V_per_m2": 3.24, "asymmetry": 0.51, "isotope": "27Al", "quadrupole_coupling_size_MHz": 11.5, "highest_NQR_line_MHz": 3.29}, "Al2": {"Vzz_1e21_V_per_m2": 1.55, "asymmetry": 0.8, "isotope": "27Al", "quadrupole_coupling_size_MHz": 5.5, "highest_NQR_line_MHz": 1.51}, "Al3": {"Vzz_1e21_V_per_m2": 3.08, "asymmetry": 0.0, "isotope": "27Al", "quadrupole_coupling_size_MHz": 10.9, "highest_NQR_line_MHz": 3.28}, "Al4": {"Vzz_1e21_V_per_m2": -3.27, "asymmetry": 0.44, "isotope": "27Al", "quadrupole_coupling_size_MHz": 11.6, "highest_NQR_line_MHz": 3.36}, "Al5": {"Vzz_1e21_V_per_m2": 1.7, "asymmetry": 0.04, "isotope": "27Al", "quadrupole_coupling_size_MHz": 6.02, "highest_NQR_line_MHz": 1.81}}}, "structure": {"cell": {"a": 4.254, "b": 24.724, "c": 6.772}, "sites": [["Y", "4a", 0, 0.0231, 0], ["Y", "4a", 0, 0.3244, 0.0702], ["Ir", "4a", 0, 0.1098, 0.7501], ["Ir", "4a", 0, 0.2724, 0.5919], ["Ir", "4a", 0, 0.4512, 0.784], ["Al", "4a", 0, 0.0976, 0.3781], ["Al", "4a", 0, 0.2064, 0.8911], ["Al", "4a", 0, 0.2148, 0.285], ["Al", "4a", 0, 0.3725, 0.5265], ["Al", "4a", 0, 0.445, 0.1673]], "relaxed_in": "r²SCAN", "starting_structure": "a calculated one from the Alexandria database"}, "ground_state": {"method": "r²SCAN", "program": "dft", "energy_above_hull_meV_per_atom": 90, "magnetic_order": "none"}, "notes_on_the_results": {"notes": ["By Löwdin's projections in the DFT code, Ir1's d orbitals hold 8.22 electrons, and dxy + dx²−y² − (dxz + dyz)/2 − dz² is −0.06, with z along the axis of Vzz; Ir2's d orbitals hold 8.24 electrons, and dxy + dx²−y² − (dxz + dyz)/2 − dz² is +0.02, with z along the axis of Vzz; Ir3's d orbitals hold 8.23 electrons, and dxy + dx²−y² − (dxz + dyz)/2 − dz² is −0.02, with z along the axis of Vzz. These counts move charge from anions to cations, so they compare only between sites with like neighbours, and to about 0.03 electron. A positive imbalance makes Vzz more positive, but uneven p orbitals, which aren't counted, often outweigh it.", "The gradient at Ir1, Ir2 and Ir3 is less sure than the known error says.", "At Y1, Y2, Al1, Al2, Al3, Al4 and Al5, a coarser mesh of k-points may change the gradient by up to a quarter, or by 0.04 × 10²¹ V/m² where it is small."]}, "run_times": {"this_property": ["r²SCAN single point with electric field gradients (20 atoms, 560 k-points): 2.6 min on 4 vCPUs (Intel Xeon).", "r²SCAN single point with electric field gradients on a coarser k-mesh as a check (20 atoms, 336 k-points): 2.7 min on 4 vCPUs (Intel Xeon).", "r²SCAN single point (20 atoms, 336 k-points): 21 s on 16 vCPUs (AMD EPYC).", "Together these used 27 vCPU-minutes."]}}